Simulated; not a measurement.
{"formula": "Ba2GaGeAs", "space_group": "Pmmn", "property": "Bader charges", "method": {"name": "r²SCAN+rVV10, with Bader's analysis of the density", "program": "our DFT code", "known_error": "In our tests on over 100 crystals, our DFT code's and VASP's mean charges of an element differed by 0.01 e in the median, and by about 0.3 e at most, in perchlorates, where our DFT code's match a calculation with all the electrons."}, "notes": ["A Bader charge is not an oxidation state: in a salt it's usually smaller, and in an alloy it also counts how the atoms share the space.", "Our own script averages the atoms' charges, and gives any maximum of the density on a bond between two like atoms of a non-metal or metalloid to those atoms.", "Electrons between the atoms, as in an electride, count as an atom's unless the density has a maximum there."], "caution": "The crystal's structure or ground state is in some doubt; see the notes after the results.", "values": {"mean_charges_e": {"Ba": 1.29, "Ga": 0.01, "Ge": -1.1, "As": -1.49}, "mean_basin_volumes_Å3": {"Ba": 29.1, "Ga": 22.3, "Ge": 35.8, "As": 39.9}}, "structure": {"origin_choice": 2, "cell": {"a": 4.398, "b": 8.691, "c": 8.17}, "sites": [["Ba", "4e", 0.25, 0.0155, 0.2243], ["Ga", "2a", 0.25, 0.25, 0.5903], ["Ge", "2b", 0.25, 0.75, 0.5649], ["As", "2a", 0.25, 0.25, 0.8901]], "relaxed_in": "r²SCAN+rVV10", "starting_structure": "a calculated one from the Alexandria database"}, "ground_state": {"method": "r²SCAN+rVV10", "program": "our DFT code", "energy_above_hull_meV_per_atom": 44, "magnetic_order": "none"}, "notes_on_the_results": {"notes": ["The remaining notes are on the crystal's structure and ground state.", "The ground state's bands, in r²SCAN+rVV10, touch or overlap only slightly, and that functional can close a real gap."]}, "run_times": {"this_property": ["Our DFT code, r²SCAN+rVV10 single point with Bader charges (10 atoms, 144 k-points): 35 s on 4 vCPUs (AMD EPYC)."]}}